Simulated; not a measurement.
{"formula": "C3H4N4", "space_group": "P-1", "property": "refractive index and optical absorption", "method": {"name": "r²SCAN+rVV10 by independent particles, moved to HSE06's gap, without excitons, local fields, phonons or spin–orbit coupling", "program": "dft", "known_error": "In our tests on three crystals of molecules or rare-gas atoms the refractive index was 6 to 9% too high, partly because their relaxed cells are denser than the measured ones."}, "notes": ["Local fields, which are strong in a molecule or a molecular ion, would lower the index most along its bonds, and can halve the birefringence.", "The onsets rest on HSE06's gap, which is too narrow in such crystals, and leave out excitons, which lower a real edge and so take back much of that error, or reverse it. In our two tests, that gap lay 0.3 and 0.4 eV above the measured edge of absorption.", "Coordinates of k are in the reciprocal axes of the conventional cell.", "The remaining notes are on the crystal's structure and ground state.", "In a crystal of molecules, the gap in r²SCAN+rVV10 was typically 35 to 45% narrower than by G₀W₀ in our tests."], "values": {"refractive_index_at_long_wavelengths": 1.81, "electronic_permittivity": 3.27, "refractive_index_at_589_nm": 1.86, "refractive_index_at_589_nm_by_polarisation": {"at 22° from c": 1.52, "at 34° from b": 1.92, "at 53° from a": 2.1}, "birefringence_at_long_wavelengths": 0.532, "birefringence_at_589_nm": 0.585, "abbe_number": 19, "onset_of_direct_absorption_at_1_per_μm_eV": 3.62, "onset_above_band_gap_eV": 0.09, "onset_of_direct_absorption_at_10_per_μm_eV": 3.9, "direct_absorption_at_589_nm_per_μm": 0, "efficiency_of_an_ideal_solar_cell_0.5_μm_thick_by_direct_absorption_percent": 0.8}, "structure": {"cell": {"a": 5.042, "b": 6.057, "c": 6.766, "alpha": 85.29, "beta": 79.27, "gamma": 78.75}, "sites": [["C", "2i", 0.1083, 0.4871, 0.2024], ["C", "2i", 0.1925, 0.1226, 0.6876], ["C", "2i", 0.2929, 0.3228, 0.6353], ["H", "2i", 0.1941, 0.1479, 0.1654], ["H", "2i", 0.3088, 0.9577, 0.6475], ["H", "2i", 0.4522, 0.3021, 0.0473], ["H", "2i", 0.4967, 0.3212, 0.5471], ["N", "2i", 0.0583, 0.8721, 0.2083], ["N", "2i", 0.1441, 0.52, 0.687], ["N", "2i", 0.2115, 0.6792, 0.1495], ["N", "2i", 0.2704, 0.2948, 0.1427]], "relaxed_in": "r²SCAN+rVV10", "starting_structure": "a measured one from the Crystallography Open Database"}, "ground_state": {"method": "r²SCAN+rVV10", "program": "dft", "energy_above_hull_meV_per_atom": 246, "magnetic_order": "none"}, "notes_on_the_results": {"notes": ["Every transition is moved up by 1.14 eV, which makes the least direct gap 3.60 eV, as in HSE06. The band gap in HSE06 is 3.53 eV, and without phonons nothing is absorbed between the two.", "The transition across r²SCAN+rVV10's least direct gap, at a point near k = (0.45, 0.52, 0.3), is weak: its Kane energy 2|p|²/m is 0.06 eV, as a mean over polarisations. The first transition at that point whose mean Kane energy is 1 eV or more lies 1.87 eV higher.", "Some polarisation reaches 1 per μm at 3.60 eV, and at 3.90 eV all of them do, a spread of 0.30 eV. The first polarisation lies at 35° from a and the last at 18° from b, 86° apart.", "Up to 11 eV, the mean ε₂, smoothed by 0.1 eV, has peaks of 2.9 at 4.4 eV, 6.0 at 6.0 eV, 3.1 at 7.6 eV and 1.5 at 9.2 eV.", "The remaining notes are on the crystal's structure and ground state.", "Its volume ends 8% smaller than in the measured structure from which it began. The calculation leaves out thermal and zero-point expansion."]}, "run_times": {"this_property": ["HSE06 single point with band energies (22 atoms, 60 k-points, bands at 8 k-points): 20 s on 16 vCPUs (AMD EPYC).", "r²SCAN+rVV10 single point with independent-particle optics (22 atoms, 90 k-points, 45-point k-mesh for the optics, 87 bands, k·p interpolation between the k-points): 14 s on 16 vCPUs (AMD EPYC).", "r²SCAN+rVV10 single point with independent-particle optics (22 atoms, 90 k-points, 1 k-point for the optics, 29 empty bands): 13 s on 16 vCPUs (AMD EPYC).", "Together these used 13 vCPU-minutes."]}}